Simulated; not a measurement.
{"formula": "Ca3Ga3TaSi2O14", "space_group": "P321", "property": "the electronic and static permittivities, Born charges and optical vibrations at Γ", "method": {"name": "the dielectric response, starting from the crystal as relaxed in revPBE", "program": "our DFT code", "run_in": "revPBE", "as_run": ["Our DFT code calculated the response to a field and the vibrations at Γ by perturbation theory in revPBE, for the relaxed crystal."], "by_quantity": ["birefringence: revPBE, of the electrons alone, at long wavelengths; in size", "refractive index: revPBE, of the electrons alone, at long wavelengths"], "in_general": "Perturbation theory gives the electronic permittivity and, except in most magnets, the Born charges. Where it can't take the ground state's functional, another stands in. Harmonic vibrations give the ions' part. Against measurements, r²SCAN's electronic permittivity was typically 5% off (HSE06's 2%), at worst 31% high or 66% low, and the top frequency 3%. Across 120 crystals, r²SCAN's static permittivity was typically 4% off below 20, and 21% above. Our DFT code gives the electrons' response and force constants. A repeat uses VASP. Our own scripts take slopes where runs give only forces or Berry phases, impose symmetry and sum rules, find the modes, and apply Gonze and Lee's formulas."}, "notes": ["Our DFT code calculated the response to a field and the vibrations at Γ by perturbation theory in revPBE, for the relaxed crystal."], "caution": "Some of these results are doubtful; see the notes after them.", "values": {"electronic_permittivity": 3.46, "static_permittivity": null, "refractive_index": 1.861, "birefringence": 0.075, "lowest_optical_vibration_at_Γ_in_cm⁻¹": 21, "highest_vibration_at_Γ_without_the_longitudinal_shift_in_cm⁻¹": 953, "highest_vibration_at_Γ_with_the_longitudinal_shift_in_cm⁻¹": 991}, "structure": {"cell": {"a": 8.291, "c": 5.058}, "sites": [["Ca", "3e", 0.4203, 0, 0], ["Ga", "3f", 0.7415, 0, 0.5], ["Ta", "1a", 0, 0, 0], ["Si", "2d", "1/3", "2/3", 0.5497], ["O", "2d", "1/3", "2/3", 0.2311], ["O", "6g", 0.0887, 0.2246, 0.233], ["O", "6g", 0.1547, 0.6748, 0.6891]], "relaxed_in": "revPBE", "starting_structure": "a measured one from the Crystallography Open Database"}, "notes_on_the_results": {"notes": ["Electronic permittivity ε∞, with the ions held: 3.37 in the plane of a and b and 3.65 along c, with a mean of 3.46. Well below the gap and above the vibrations, the mean gives a refractive index of 1.861, and the birefringence is 0.075, with the higher index for a field along c.", "Born charges in e, as means over directions, with their range over an element's sites: Ca +2.54, Ga +3.00, Ta +5.80, Si +3.05, O −2.20 to −1.79.", "The static permittivity is too unsure to count as a result. A polar vibration, at 21 cm⁻¹, is too near zero to tell whether the crystal would distort, since for such a vibration a real frequency under 24 cm⁻¹ can't be told from an imaginary one. As calculated, the static permittivity would be 129 in the plane of a and b and 24.0 along c, with a mean of 94.3. The polar vibrations' mean frequency, weighted by what each adds and taken over inverse squares, is only roughly 22 cm⁻¹.", "Optical vibrations at Γ, without the longitudinal shift, run from 21 to 953 cm⁻¹, and number 66. The lowest one's kinetic energy is 79% Ca and 16% O, and the highest one's 56% O and 44% Si. With the field that a long polar wave brings, the highest frequency in any direction is 991 cm⁻¹."], "on_the_method": {"caveats": ["The static permittivity is too unsure to count as a result. A polar vibration, at 21 cm⁻¹, is too near zero to tell whether the crystal would distort, since for such a vibration a real frequency under 24 cm⁻¹ can't be told from an imaginary one."]}}, "run_times": {"this_calculation": ["Our DFT code, revPBE DFPT Γ-point phonons, permittivity and Born charges with their ground state (23 atoms, 36 k-points, 6×6×6 k-mesh for the field's response in a reduced basis): 4.7 min on 16 vCPUs (AMD EPYC)."]}}